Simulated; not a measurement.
{"formula": "LiCdP", "space_group": "F-43m", "property": "relaxed structure and ground state", "method": {"name": "vdW-DF2", "program": "VASP 6.6.1", "in_general": "The crystal is relaxed with density functional theory in VASP, a plane-wave PAW code, using vdW-DF2, a nonlocal van der Waals functional, with spin. DFT starts from a learned potential's guess (PET-MAD or PET-OMat) where that lies near the starting structure, and from the starting structure too where the guess goes far. A few collinear magnetic orders are tried wherever a moment survives, and the relaxation keeps the starting symmetry unless such an order lowers it. All this is at 0 K, for perfectly ordered crystals, without zero-point energy, spin–orbit coupling or a Hubbard U. VASP gives the energies, forces and stresses, and our own optimiser moves the atoms and the cell, with the stress corrected for the finite cutoff."}, "structure": {"cell": {"a": 6.292}, "sites": [["Li", "4a", 0, 0, 0], ["Cd", "4b", 0.5, 0.5, 0.5], ["P", "4c", 0.25, 0.25, 0.25]], "relaxed_in": "vdW-DF2", "starting_structure": "a calculated one from the Open Quantum Materials Database", "before_relaxation": {"space_group": "F-43m", "cell": {"a": 6.094}, "sites": [["Li", "4a", 0, 0, 0], ["Cd", "4b", 0.5, 0.5, 0.5], ["P", "4c", 0.25, 0.25, 0.25]]}}, "values": {"volume_Å3_per_atom": 20.76, "density_g_per_cm3": 4.01, "formation_energy_eV_per_atom": -0.497, "band_gap_eV": 0.18, "least_direct_gap_eV": 0.18, "magnetic_order": "none"}, "notes_on_the_results": {"notes": ["Relaxed LiCdP: space group F-43m, 3 atoms in the primitive cell, 20.76 Å³ per atom, 4.01 g/cm³", "Neighbours: Li has 4 P at 2.72 Å and 6 Cd at 3.15 Å [LiP₄ tetrahedron]. Cd has 4 P at 2.72 Å and 6 Li at 3.15 Å [CdP₄ tetrahedron]. P has 4 Li at 2.72 Å and 4 Cd at 2.72 Å [PLi₄Cd₄ cube].", "Formation energy: −0.497 eV per atom, from bcc Li (space group Im-3m), hcp Cd (space group P6_3/mmc) and black P (space group Cmce; measured enthalpies usually start from red P or else from white P, which lies higher).", "Magnetism: no moments survive from a start with parallel spins.", "Band gap (vdW-DF2): 0.18 eV, direct, at Γ."]}, "run_times": {"this_calculation": ["The learned potential PET-MAD, first guess at the structure, which DFT may not use (3 atoms): 7 s on 4 vCPUs (AMD EPYC).", "VASP, vdW-DF2 single point, 3 runs (3 atoms): from 12 s (4×4×4 k-mesh, spin-polarised, light settings) to 15 s (8×8×8 k-mesh) on 16 vCPUs, summing to 39 s.", "The learned potential PET-OMat, finite-difference Hessian to precondition DFT's relaxation (3 atoms): 11 s on 4 vCPUs (Intel Xeon).", "VASP, vdW-DF2 relaxation (3 atoms, 6×6×6 k-mesh, 3 steps): 30 s on 16 vCPUs (Intel Xeon).", "VASP, vdW-DF2 single point with band energies (3 atoms, 7×7×7 k-mesh, bands at 76 k-points): 22 s on 16 vCPUs (Intel Xeon).", "Together these used 25 vCPU-minutes."]}}